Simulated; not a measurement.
{"formula": "Ba2Ir3O10", "space_group": "C2/m", "property": "electronic permittivity and Born charges", "method": {"name": "HSE06 perturbation theory, with the ions held, on the structure from r²SCAN, in its magnetic order and averaged over that order's domains", "program": "dft", "known_error": "In our tests of HSE06 on 15 magnetic insulators, beside four in which it gave no value or didn't finish, the electronic permittivity was typically 6% from the measured one, and no crystal's mean error was much over 10%, except in two compounds of Eu, whose values were 20 and 51% too high, but no tested crystal had a moment on a 4d or 5d metal."}, "notes": ["HSE06, or a U, can also open a gap in a crystal that is really a metal, and an insulator's response then doesn't apply to it.", "The indices and the reflectance, at normal incidence, hold well below the gap and above the vibrations, and the polarisability is by Clausius and Mossotti's relation. A single permittivity is a mean over directions, and the single index and the reflectance follow from the mean electronic permittivity. The principal indices are listed lowest first, and the birefringence is their spread.", "Tensors have x along a and y in the plane of a and b, and a Born tensor is that of the atom at its site's listed position, with a row for each direction of the field. An element's sites are numbered in the structure's order.", "The structure's stability wasn't tested in HSE06.", "The remaining notes are on the crystal's structure and ground state.", "Without a U, r²SCAN can turn an insulating oxide or halide with moments into a metal.", "The magnetic orders were compared without spin–orbit coupling, which is strong on Ir, and can change which is lowest.", "r²SCAN can give a metal moments that are too large, or that the real one lacks, and can choose the wrong order."], "caution": "Some of these results are doubtful; see the notes after them.", "values": {"electronic_permittivity": 8.5, "refractive_index": 2.91, "principal_refractive_indices": [2.687, 2.94, 3.102], "birefringence": 0.415, "reflectance_below_the_gap": 0.239, "electronic_polarisability_Å3_per_formula_unit": 33.3, "electronic_permittivity_tensor": [[9.62, 0, 0.01], [0, 8.64, 0], [0.01, 0, 7.22]], "born_charges_e": [{"site": "Ba1", "mean": 2.88, "tensor": [[2.62, 0, 0.17], [0, 3.45, 0], [0.49, 0, 2.58]]}, {"site": "Ba2", "mean": 3.5, "tensor": [[4.32, 0, 0.58], [0, 2.91, 0], [-0.42, 0, 3.25]]}, {"site": "Ir1", "mean": 5.5, "tensor": [[7.39, 0, -0.48], [0, 6.23, 0], [-0.44, 0, 2.89]]}, {"site": "Ir2", "mean": 6.59, "tensor": [[7.02, 0, 0.42], [0, 6.09, 0], [0.51, 0, 6.65]]}, {"site": "Ir3", "mean": 5.73, "tensor": [[5.11, 0, -0.82], [0, 3.29, 0], [0.71, 0, 8.78]]}, {"site": "O1", "mean": -3.68, "tensor": [[-5.1, 4.02, 0.16], [2.43, -4.63, -0.11], [-0.44, 0.53, -1.32]]}, {"site": "O2", "mean": -2.11, "tensor": [[-2.76, 0, 0.36], [0, -2.02, 0], [-0.82, 0, -1.53]]}, {"site": "O3", "mean": -2.33, "tensor": [[-1.53, 0, 0.38], [0, -4.16, 0], [0.13, 0, -1.29]]}, {"site": "O4", "mean": -2.24, "tensor": [[-1.91, 0, -0.92], [0, -1.32, 0], [-0.55, 0, -3.48]]}, {"site": "O5", "mean": -3.12, "tensor": [[-1.46, 0, 0.31], [0, -1.04, 0], [-0.43, 0, -6.86]]}, {"site": "O6", "mean": -2.44, "tensor": [[-0.88, 0, 0.27], [0, -2.61, 0], [0.04, 0, -3.82]]}, {"site": "O7", "mean": -2.1, "tensor": [[-4.21, -0.29, -0.06], [-2.33, -0.92, -0.2], [0.12, 0.12, -1.16]]}, {"site": "O8", "mean": -2.05, "tensor": [[-2.2, 1.31, -0.15], [1.11, -2.17, 0.06], [0.49, -0.4, -1.77]]}]}, "structure": {"cell": {"a": 18.256, "b": 6.082, "c": 7.629, "beta": 112.65}, "sites": [["Ba", "4i", 0.114, 0, 0.7195], ["Ba", "4i", 0.2154, 0, 0.3035], ["Ir", "4g", 0, 0.2474, 0], ["Ir", "4i", 0.3226, 0, 0.9846], ["Ir", "4i", 0.4211, 0, 0.5332], ["O", "4e", 0.25, 0.25, 0], ["O", "4h", 0, 0.295, 0.5], ["O", "4i", 0.022, 0, 0.1752], ["O", "4i", 0.2707, 0, 0.7288], ["O", "4i", 0.3675, 0, 0.2613], ["O", "4i", 0.4754, 0, 0.816], ["O", "8j", 0.1087, 0.2555, 0.017], ["O", "8j", 0.1428, 0.2703, 0.4574]], "relaxed_in": "r²SCAN", "starting_structure": "a calculated one from the Alexandria database"}, "ground_state": {"method": "r²SCAN", "program": "dft", "energy_above_hull_meV_per_atom": 28, "magnetic_order": "antiferromagnetic"}, "notes_on_the_results": {"notes": ["The crystal has no gap in r²SCAN, and a separate run found one of 0.67 eV in HSE06. That gap is without spin–orbit coupling, which could narrow or close it.", "Where the gap without exact exchange is narrow or closed, as it is here, HSE06's electronic permittivity can be far off.", "The remaining notes are on the crystal's structure and ground state.", "In its magnetic order, a distortion shifts atoms by up to 0.01 Å, which is averaged out in the structure that is given."]}, "run_times": {"this_property": ["HSE06 single point (60 atoms, 18 k-points, spin-polarised): 11 min on 16 vCPUs (Intel Xeon).", "HSE06 DFPT permittivity and Born charges with their ground state (60 atoms, 18 k-points, further k-points of its own for the field's response, spin-polarised): 92 min on 32 vCPUs (Intel Xeon).", "Together these used 52 vCPU-hours."]}}